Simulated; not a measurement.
{"formula": "K5NaCe2(SO4)6", "space_group": "C2/m", "property": "a calculation that gave no result", "of": {"calculation": "the phonons' Boltzmann equation", "settings": {"functional": "r2SCAN+U", "temperature": 300, "grain": 100}}, "method": {"name": "the phonons' Boltzmann equation, for the crystal as relaxed in r²SCAN+U (U = 1 eV on Ce)", "program": "dft"}, "notes": ["The remaining notes are on the crystal's structure and ground state.", "In our tests on UO₂, CeO₂ and CeF₃, the gap in r²SCAN+U was about 1 to 3 eV too narrow (against the measured gaps in Chen and Kaltsoyannis, J. Phys. Chem. C 126, 11426, 2022; Lukens et al., Chemical Science, 2023; and Itoh et al., Journal of Luminescence, 2009).", "r²SCAN+U can choose the wrong magnetic order, or give one to a crystal that really has none."], "caution": "The crystal's structure or ground state is in some doubt; see the notes after the results.", "structure": {"cell": {"a": 9.212, "b": 16.353, "c": 7.726, "beta": 110.73}, "sites": [["K", "2a", 0, 0, 0], ["K", "8j", 0.2235, 0.3441, 0.6189], ["Na", "2c", 0, 0, 0.5], ["Ce", "4g", 0, 0.3571, 0], ["S", "4i", 0.4032, 0, 0.6928], ["S", "8j", 0.1256, 0.1649, 0.8167], ["O", "4i", 0.2687, 0, 0.5214], ["O", "4i", 0.3569, 0, 0.8599], ["O", "8j", -0.0011, 0.4253, 0.7061], ["O", "8j", 0.0174, 0.1, 0.7208], ["O", "8j", 0.0357, 0.2412, 0.8095], ["O", "8j", 0.2143, 0.1407, 0.011], ["O", "8j", 0.2435, 0.1805, 0.7291]], "relaxed_in": "r²SCAN+U (U = 1 eV on Ce)", "starting_structure": "a measured one from the Crystallography Open Database"}, "ground_state": {"method": "r²SCAN+U", "program": "dft", "energy_above_hull_meV_per_atom": 0, "magnetic_order": "ferromagnetic", "kind_of_order_is_decided_in_this_method": false}, "notes_on_the_results": {"notes": ["The conductivity isn't settled, since in 1 of the first 2 pairs of displaced supercells the electrons settled with other magnetic moments than the crystal's at rest.", "The remaining notes are on the crystal's structure and ground state.", "The magnetic order is undecided, since the lowest states are too close to rank with confidence.", "An order of the f orbitals shifts atoms by up to 0.01 Å, which is averaged out in the structure that is given."]}, "run_times": {"this_calculation": ["Drawing of randomly displaced supercells: 6 s on 4 vCPUs (AMD EPYC).", "r²SCAN+U single point, with its SCF unconverged, 3 runs (spin-polarised): from 19 min (114 atoms, 4 k-points) to 44 min (190 atoms, 2 k-points) on 16 vCPUs (Intel Xeon), summing to 95 min.", "r²SCAN+U single point, 3 runs (spin-polarised): from 35 min (114 atoms, 4 k-points) to 2.1 h (190 atoms, 2 k-points) on 32 vCPUs (Intel Xeon), summing to 4.2 h.", "r²SCAN+U single point (114 atoms, 4 k-points, spin-polarised): 14 min on 16 vCPUs (Intel Xeon).", "Together these used 165 vCPU-hours."]}}